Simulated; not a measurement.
{"formula": "Zr3O", "space_group": "P6_322", "property": "surface energy and work function", "of": {"face": "(0 0 0 1)", "termination": "half a plane of O, with 3 Zr at 1.30 Å beneath it as cut"}, "method": {"name": "r²SCAN on a slab", "program": "dft", "known_error": "In our r²SCAN tests, work functions were 0.2 eV too low on average and up to 0.7 (37 faces of 16 crystals), and five elements' mean surface energies within 21% of measurement; compounds' are untested."}, "notes": ["The surface stress is rough: in our test on one face of a metal, it went from 0.8 to 1.9 N/m with the mesh and the thickness.", "The cut leaves half of one plane on each side, and a face that ends in a whole plane can have very different values.", "The cut breaks 32.6 Zr–Zr (3.17 to 3.23 Å) and 10.9 Zr–O (2.27 Å) bonds per nm², for the two new faces together.", "The slab is bare and stoichiometric. A learned potential (PET-OMat) chose its cut and starting positions, from which r²SCAN relaxed it. A reconstruction may have been missed, and no other thickness was tried.", "The remaining notes are on the crystal's structure and ground state.", "A real form can lie above another if it is made at high pressure or temperature. DFT can also misrank two forms, as r²SCAN puts rutile above anatase, and hcp Co above bcc."], "values": {"surface_energy_J_per_m2": 1.85, "work_function_eV": 4.14, "tensile_surface_stress_averaged_over_directions_N_per_m": 0.8, "outer_atoms_move_out_from_slab_middle_A": {"O": -0.34}}, "structure": {"cell": {"a": 5.65, "c": 5.197}, "sites": [["Zr", "6g", 0.3399, 0, 0], ["O", "2c", "1/3", "2/3", 0.25]], "relaxed_in": "r²SCAN", "starting_structure": "a calculated one from the Materials Project", "slab": {"atoms": 48, "thickness_A": 15.6, "surface_cell": {"a": 5.65, "b": 9.79, "gamma": 90.0}}}, "ground_state": {"method": "r²SCAN", "program": "dft", "energy_above_hull_meV_per_atom": 7, "magnetic_order": "none"}, "notes_on_the_results": {"notes": ["Another cut of this face gives 1.86 J/m², as the mean of its two sides.", "The remaining notes are on the crystal's structure and ground state.", "The crystal lies 7 meV per atom above another structure of this formula, a measured one (COD 1535864) in space group R-3c."]}, "run_times": {"this_property": ["The learned potential PET-OMat, first guess at the structure, which DFT may not use (8 atoms): 11 s on 4 vCPUs (Intel Xeon).", "The learned potential PET-OMat, screening and relaxations of candidate slabs, 3 runs (at most 112 atoms): from 32 s (1 face) to 4.1 min (13 faces) on 16 vCPUs, summing to 5.6 min.", "r²SCAN relaxation in a fixed cell, 6 runs (cell with vacuum): from 26 s (24 atoms, 49 k-points, 5 steps) to 4.8 min (80 atoms, 15 k-points, 7 steps) on 16 vCPUs (AMD EPYC), summing to 10 min.", "r²SCAN single point, 8 runs: from 36 s (24 atoms, 110 k-points, cell with vacuum) to 5.2 min (80 atoms, 32 k-points, cell with vacuum) on 16 vCPUs, summing to 14 min.", "r²SCAN single point, 3 runs (8 atoms): from 23 s (1,300 k-points) to 94 s (1,728 k-points) on 4 vCPUs (AMD EPYC), summing to 3.3 min.", "Together these used 8.3 vCPU-hours.", "These runs were for 6 cuts of its faces together."]}}